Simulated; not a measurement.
{"formula": "Mg30ZnNbO32", "space_group": "P4/mmm", "property": "effective masses", "method": {"name": "r²SCAN without spin–orbit coupling or phonons, as the bare bands' conductivity masses, averaged over each edge's carriers at 300 K", "program": "The DFT code and BoltzTraP2 26.3.1", "known_error": "We have no test on magnets or on bands as narrow as its holes', whose masses depend strongly on the functional, and whose real carriers often hop as small polarons."}, "notes": ["A carrier's mass is the harmonic mean over directions.", "The distance to the next band is the least at one k-point, among the states within 0.1 eV of the edge.", "A density-of-states mass is that of one band with both spins which would hold as many carriers.", "The moments are held in their order, which a real crystal may have lost at 300 K. Another order, even of nearly the same energy, can halve or double a heavy mass.", "Values are capped at 50 mₑ. A heavier mass is only rough, and the interpolation's noise can make it far too light.", "The calculated cell is nearly 32 copies of a smaller one. That folds the bands, so the next band can be the same one, brought from another wavevector.", "The remaining notes are on the crystal's structure and ground state.", "r²SCAN can choose the wrong magnetic order, or give one to a crystal that really has none."], "caution": "The crystal's structure or ground state is in some doubt; see the notes after the results.", "structure": {"cell": {"a": 8.454, "c": 8.448}, "sites": [["Mg", "1a", 0, 0, 0], ["Mg", "1b", 0, 0, 0.5], ["Mg", "2e", 0, 0.5, 0.5], ["Mg", "2f", 0, 0.5, 0], ["Mg", "4j", 0.2499, 0.2499, 0], ["Mg", "4k", 0.248, 0.248, 0.5], ["Mg", "8s", 0.2498, 0, 0.2497], ["Mg", "8t", 0.2477, 0.5, 0.2478], ["Zn", "1c", 0.5, 0.5, 0], ["Nb", "1d", 0.5, 0.5, 0.5], ["O", "2g", 0, 0, 0.2497], ["O", "2h", 0.5, 0.5, 0.2385], ["O", "4i", 0, 0.5, 0.2488], ["O", "4l", 0.2492, 0, 0], ["O", "4m", 0.2483, 0, 0.5], ["O", "4n", 0.2448, 0.5, 0], ["O", "4o", 0.2376, 0.5, 0.5], ["O", "8r", 0.2504, 0.2504, 0.25]], "relaxed_in": "r²SCAN", "starting_structure": "a calculated one from the Materials Project"}, "values": {"electron_mass_mₑ": 0.37, "electron_masses_by_direction_mₑ": {"in the ab plane": 0.39, "along c": 0.35}, "electron_density_of_states_mass_mₑ": 0.23, "effective_density_of_conduction_states_at_300_K_per_cm3": 2.8e+18, "distance_to_the_next_conduction_band_of_its_spin_eV": 1.77, "distance_to_the_conduction_bottom_of_the_other_spin_eV": 0.11, "hole_mass_mₑ": 50, "hole_masses_by_direction_mₑ": {"in the ab plane": "over 50", "along c": 27}, "hole_density_of_states_mass_mₑ": 16, "effective_density_of_valence_states_at_300_K_per_cm3": 1.6e+21, "distance_to_the_next_valence_band_of_its_spin_eV": 0.0, "distance_to_the_valence_top_of_the_other_spin_eV": "over 3"}, "ground_state": {"method": "r²SCAN", "program": "dft", "energy_above_hull_meV_per_atom": 64, "magnetic_order": "ferromagnetic", "kind_of_order_is_decided_in_this_method": false}, "notes_on_the_results": {"notes": ["Holes: 88 mₑ in the ab plane and 26.7 along c, with a harmonic mean of 49.7. Their density-of-states mass, that of one band with both spins which would hold as many carriers as all their valleys do, is 15.8 mₑ. Two bands of one spin meet at the edge, to within 5 meV. The other spin's edge lies about 3.76 eV lower.", "The remaining notes are on the crystal's structure and ground state.", "The magnetic order is undecided, since the lowest states are too close to rank with confidence. The spins lie 8.4 Å or more apart and hardly couple, so they would be paramagnetic at all but the lowest temperatures.", "The gap depends on the order: in r²SCAN and on the same k-points, another state, with opposed spins and no net moment, has a gap that is 0.08 eV wider.", "Without a U, the gap in r²SCAN of a compound with moments on an open d shell can be several times too narrow."]}, "run_times": {"this_property": ["r²SCAN single point with band energies, 6 runs (64 atoms, 150 k-points, spin-polarised): from 54 s (bands at 1 k-point) to 9.1 min (bands at 320 k-points) on 16 vCPUs (Intel Xeon), summing to 27 min.", "BoltzTraP2, band interpolation and Boltzmann transport (64 atoms, 5 bands, 112 irreducible k-points): 5 s on 4 vCPUs (AMD EPYC).", "Together these used 7.1 vCPU-hours."]}}